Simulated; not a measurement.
{"formula": "Ba2NBr", "space_group": "R-3m", "property": "lattice thermal conductivity", "of": {"temperature_K": 300}, "method": {"name": "the phonons' Boltzmann equation with three-phonon, four-phonon and isotope scattering, and wave-like tunnelling between branches, on forces from r²SCAN+rVV10", "program": "The DFT code, phono3py 4.13 and FourPhonon 1.3, with our own scripts for the force constants", "known_error": "In our tests near 300 K, some in PBEsol, crystals that were too anharmonic for this method or had imaginary modes came out at 0.3 to 4 times the measured value."}, "notes": ["The crystal is taken as perfectly ordered, and any mixing of its elements on one kind of site, as in a solid solution, would usually lower the conductivity, and greatly if their masses differ widely.", "Wavevectors q are in the reciprocal axes of the conventional cell.", "The remaining notes are on the crystal's structure and ground state.", "A real form can lie above another if it is made at high pressure or temperature. DFT can also misrank two forms, as r²SCAN puts rutile above anatase, and hcp Co above bcc.", "The gap in r²SCAN+rVV10 is typically 20 to 30% too narrow, by our tests."], "caution": "Some of these results are doubtful; see the notes after them.", "values": {"conductivity_W_per_m_K": null}, "structure": {"cell": {"a": 4.11, "c": 23.607}, "sites": [["Ba", "6c", 0, 0, 0.2714], ["N", "3a", 0, 0, 0], ["Br", "3b", 0, 0, 0.5]], "relaxed_in": "r²SCAN+rVV10", "starting_structure": "a calculated one from the Materials Project"}, "ground_state": {"method": "r²SCAN+rVV10", "program": "dft", "energy_above_hull_meV_per_atom": 7, "magnetic_order": "none"}, "notes_on_the_results": {"notes": ["The conductivity isn't settled, since at 300 K the calculated widths of its phonons are on average 8.2% of their frequencies, and we trust this perturbation theory only up to 8%. The fitted force constants give no imaginary phonon.", "The solution itself came to 1.62 W/(m K), as a mean over directions. That and the figures below may be far off, and count as no values. In our tests, crystals that were too anharmonic mostly came out at 0.4 to 0.9 times their measured conductivities, but CuI at 4 times. The force constants were fitted to the forces in 108 randomly displaced supercells, with Born charges found by perturbation theory with r²SCAN.", "By direction, the solution came to 1.67 W/(m K) in the plane of a and b, and 1.52 along c.", "The heat capacity is 1.38 MJ/(m³ K). In displacements as large as classical thermal motion's, the cubic forces are 21% of the harmonic ones. The strongest bonds set that figure, which says little of a loosely held atom. Over all the modes, most of which carry little heat, the phonons' widths are on average 8.2% of their frequencies. Four-phonon collisions make 15% of the scattering of those that carry the heat.", "Half of the heat is carried by phonons below 55 cm⁻¹, and nine tenths below 250, in a spectrum that reaches 411. Half is carried by free paths of over 4.2 nm, in modes that hold 6.7% of the heat capacity. Half is carried by phonons that are faster than 1.8 km/s, and half by those that live longer than 3.0 ps. These medians follow whichever modes still carry the heat, so more scattering can raise them.", "By frequency, in steps of 50 cm⁻¹ from zero, the shares of the heat are 45, 34, 5, 2, 3, 4 and 4%, with 1% above 350. By branch, counted from the lowest at each wavevector, the first 6 carry 20, 21, 21, 5, 5 and 5%, and the other 6 together 22%.", "These are the 8 modes with the largest shares of the heat on this mesh of 3,969 wavevectors, each with its number of equivalent wavevectors, its frequency, speed and lifetime, and their joint share: branch 3 at q = (1/21, 0, 0), ×6, 16 cm⁻¹, 3.6 km/s, 29 ps, 2.6%; branch 3 at q = (0, 0, 1/3), ×2, 19 cm⁻¹, 3.9 km/s, 50 ps, 2.1%; branch 1 at q = (0, 1/21, 1/3), ×6, 12 cm⁻¹, 2.0 km/s, 78 ps, 2.0%; branch 2 at q = (1/21, 0, 1/3), ×6, 13 cm⁻¹, 2.1 km/s, 55 ps, 1.6%; branch 1 at q = (1/21, 0, 0), ×6, 8 cm⁻¹, 2.0 km/s, 48 ps, 1.3%; branch 2 at q = (1/21, 0, 0), ×6, 9 cm⁻¹, 2.3 km/s, 36 ps, 1.3%; branch 3 at q = (0, 1/21, 1/3), ×6, 24 cm⁻¹, 3.6 km/s, 14 ps, 1.1%; branch 2 at q = (1/21, 1/21, 1/3), ×12, 18 cm⁻¹, 2.1 km/s, 20 ps, 0.9%. The modes nearest Γ also stand for the longer waves that the mesh misses, so their shares, and those of the lowest frequencies, depend on the mesh.", "It would be 17% higher without four-phonon scattering, the same with one isotope of each element, and 1% lower by relaxation times, which treat every collision as resisting the flow. Tunnelling between modes gives 14% of it, or 0.23 W/(m K), which is left out of the shares of the heat above. Our own correction for the longest sound waves, which phono3py's mesh samples poorly, gives 5% of the conductivity. In grains of 100 nm, whose walls scatter every phonon, it is 1.43 W/(m K), or 88% as much. Of the heat in those grains, tunnelling aside, half is carried below 62 cm⁻¹ and nine tenths below 259, and the lowest three branches carry 58%. With the bulk crystal's tunnelling, the conductivity within such a grain is 1.51 W/(m K) along a, 1.51 along b and 1.27 along c. Tunnelling isn't calculated again for the mean values without four-phonon scattering, with one isotope of each element and in grains, but is held at 0.23 W/(m K).", "By the fitted force constants, the lowest optical mode at Γ is 67 cm⁻¹, moving the atoms mostly perpendicular to c, with 100% of its kinetic energy on Ba; and the lowest mode of the waves that double the cell, at q = (0, 0, 3/2), is 32 cm⁻¹, moving the atoms mostly perpendicular to c, with 98% of its kinetic energy on Ba. Under 40 cm⁻¹ the fit can be off by tens of cm⁻¹, and can hide a weak instability.", "At 300 K its phonons are strongly damped. Heat then also shifts their frequencies, which is left out, and can change the value by a third or more.", "A separate calculation of its harmonic spectrum, by frozen waves, found no imaginary mode at its own wavevectors.", "The remaining notes are on the crystal's structure and ground state.", "The crystal lies 7 meV per atom above another structure of this formula, one from our own calculations in space group P-3m1."]}, "run_times": {"this_property": ["Drawing of randomly displaced supercells: 1 s on 4 vCPUs (AMD EPYC).", "r²SCAN+rVV10 single point, 46 runs: from 7 s (24 atoms, 12 k-points) to 24 s (32 atoms, 12 k-points) on 16 vCPUs, summing to 9.2 min.", "r²SCAN+rVV10 single point, 66 runs: from 8 s (16 atoms, 12 k-points) to 28 s (28 atoms, 8 k-points) on 4 vCPUs (AMD EPYC), summing to 18 min.", "r²SCAN DFPT permittivity and Born charges with their ground state (4 atoms, 242 k-points, further k-points of its own for the field's response): 19 s on 4 vCPUs (AMD EPYC).", "phono3py and FourPhonon, phonon Boltzmann transport with three-phonon scattering and randomly sampled four-phonon processes, after a fit of force constants to given forces (4 atoms, 3,969 three-phonon q-points): 6.3 min on 16 vCPUs (AMD EPYC).", "Together these used 5.4 vCPU-hours."]}}